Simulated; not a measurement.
{"material": "amorphous SiO₂/largely crystalline HfO₂ with an oxide layer of 75% Mo and 25% Ta", "family": "dipole layers between amorphous silica and largely crystalline hafnia", "design": {"dopant": "Ta", "codopant": "Mo", "share": 75}, "added_cations_1e14_per_cm2": {"Mo": 5.44, "Ta": 1.81}, "method": "Learned potentials made this structure. NEP89 quenched the two films, and PET-MAD relaxed them, and then, with every mass set to 25 u, melted the middle of the stack at 5000 K, held it at 3200 K for 4.5 ps, cooled it to 1400 K in 9 ps and then to 100 K, and relaxed it. r²SCAN at 500 eV (PAW, Γ point, dipole correction) then relaxed it for up to 12 steps, towards 0.12 eV/Å. Atoms tagged 0 stayed where the potentials put them, and those tagged 2 moved as one body. The undoped stacks' and crystalline oxides' values were calculated beforehand in the DFT code, with the same PAW files. A threshold shift is the vacuum step of a blank, which is the same stack with a layer of HfO₂, less this stack's.", "check_against_measurements": "This method missed its check: for six elements, differences between mean shifts were 0.32 V off, where 0.25 was allowed and predicting no change gives 0.44. That supports a large change's direction, and not its size. The other quantities are unchecked. No measured shift was compared for Mo.", "limits": "There is no silicon channel, gate metal or fixed charge, and the layer was put at the interface by hand. The potentials have no explicit long-range electrostatics. PET-MAD's energies favour large dipoles more than r²SCAN's do, so it probably exaggerates differences between layers. The slab's free faces can set its gap. The melt's height is fixed by an assumed volume for each oxide, which the added thickness mostly repeats.", "note": "This is one small glass. Its step scatters from glass to glass by 0.6 to 1.2 V, depending on the layer, so only the mean of many is a prediction. A state's shares are as the DFT code divides it among the atoms, and another division would give other shares.", "zero_of_the_shifts": "The blank only adds HfO₂ to HfO₂, which should shift nothing, yet its vacuum step lies 0.26 ± 0.05 V from that of the stack with no layer, for an unknown cause. So the zero of these shifts is unsure by about that much, and those from the blank were mostly more negative than the measured ones.", "threshold_shift_of_all_cells_V": {"mean": -0.42, "standard_error": 0.08, "cells": 127, "mean_from_the_stack_with_no_layer": -0.156}, "r2SCAN": {"vacuum_step_hafnia_less_silica_eV": -1.55, "slab_gap_eV": 2.02, "highest_filled_state_shares": {"O": 0.95, "Si": 0.0, "Hf": 0.05, "Mo": 0.0, "Ta": 0.0}, "lowest_empty_state_shares": {"O": 0.39, "Si": 0.01, "Hf": 0.02, "Mo": 0.57, "Ta": 0.02}, "threshold_shift_V": 0.448, "largest_force_left_eV_per_angstrom": 0.099, "dopants": {"Mo": {"effective_coordination_number": 4.08, "oxygen_bond_angstrom": 1.799, "share_of_its_oxygens_on_Si": 0.08, "share_of_its_oxygens_on_Hf": 0.65}, "Ta": {"effective_coordination_number": 4.68, "oxygen_bond_angstrom": 1.923, "share_of_its_oxygens_on_Si": 0.56, "share_of_its_oxygens_on_Hf": 0.11}}, "Si_O_Si_bridges": 44, "oxygens_on_one_Si": 9, "O_O_bonds": 0}, "structure_from_the_learned_potentials": {"cell_angstrom": [10.5, 10.5, 30.0], "elements": "O Si O Si O O Si Si O Si O Si O O O O Si O O O O Si Si O O O Si O O O O O Si O O O O Si O O O O Si O O Si Si Si O O O Si O O Si O O O O O O Si Si O O O O O Si Si Si Si O O O O O Hf O Hf O Hf O O O O Hf O O O Hf O O O Hf Hf O O O O O Hf O O O Hf O O O O O Hf Hf Hf Hf Hf Hf O O Hf O O O O Hf Hf O Hf O O Hf O Hf O O O O Hf Hf Hf O O O O O O O O Mo O O O O O O Ta Ta O O Mo O O Mo O O O Mo O O O Mo Mo O O O", "tags": "1100011110000011101010000110011010101000100101000000110010011111111111001212111211112212122112111112212212221221121221222122121222221111221212111111111111111111111111111111111", "positions_angstrom": [[3.42, 1.446, 11.626], [7.175, 2.525, 10.992], [5.775, 4.204, 5.29], [0.482, 7.724, 5.933], [7.397, 4.171, 7.3], [2.726, 3.405, 9.669], [5.653, 0.025, 10.471], [9.5, 4.076, 15.328], [6.847, 3.711, 12.111], [7.151, 4.893, 5.853], [1.87, 5.605, 8.169], [2.647, 4.184, 8.179], [4.549, 8.046, 6.191], [10.038, 4.964, 7.165], [7.149, 2.845, 9.405], [6.484, 5.693, 10.684], [6.045, 6.892, 9.685], [0.224, 9.252, 5.389], [7.465, 7.697, 9.502], [6.677, 8.81, 7.304], [6.004, 1.451, 11.127], [1.114, 0.074, 5.842], [10.056, 5.0, 5.534], [2.691, 8.866, 8.094], [0.391, 0.531, 7.21], [1.1, 5.522, 11.623], [2.355, 5.732, 12.63], [0.072, 7.45, 7.509], [1.223, 1.496, 5.06], [10.144, 6.225, 9.625], [0.976, 2.064, 11.338], [8.544, 4.627, 5.029], [2.998, 9.888, 9.309], [0.797, 4.043, 5.053], [3.069, 4.264, 12.845], [3.434, 2.932, 5.344], [7.029, 10.179, 9.708], [5.918, 7.465, 6.822], [4.088, 4.281, 7.444], [10.306, 6.548, 5.051], [3.147, 9.323, 12.986], [8.363, 1.619, 7.395], [0.286, 5.98, 8.189], [10.097, 3.782, 10.138], [2.669, 10.062, 5.895], [7.327, 5.298, 12.007], [9.507, 0.617, 8.017], [7.537, 9.067, 8.65], [5.611, 6.534, 8.114], [2.092, 7.518, 5.881], [8.942, 9.605, 8.122], [4.738, 3.371, 6.247], [8.662, 2.053, 11.496], [9.899, 1.193, 9.451], [7.131, 2.637, 7.784], [1.788, 3.089, 7.307], [8.935, 5.398, 11.817], [5.706, 2.26, 7.018], [6.842, 6.506, 5.885], [4.291, 10.295, 15.141], [4.554, 10.396, 9.299], [10.029, 2.242, 10.634], [3.814, 8.398, 11.606], [9.715, 7.986, 14.244], [4.887, 7.714, 10.44], [2.676, 8.998, 10.605], [1.728, 5.778, 14.146], [2.205, 0.803, 9.365], [2.388, 1.988, 10.479], [10.216, 5.222, 10.869], [1.808, 2.898, 5.669], [3.081, 8.616, 6.529], [0.102, 8.151, 17.109], [1.955, 9.004, 24.967], [0.944, 2.531, 17.609], [5.455, 9.002, 24.963], [2.34, 8.179, 15.427], [0.312, 6.307, 20.697], [7.286, 8.203, 19.51], [3.706, 2.604, 24.529], [9.58, 5.659, 15.085], [5.292, 9.413, 19.526], [9.49, 2.691, 20.507], [5.714, 1.43, 13.598], [3.708, 4.074, 23.138], [7.208, 4.072, 23.147], [0.686, 6.925, 15.501], [1.964, 6.561, 24.911], [2.153, 7.424, 19.947], [0.205, 4.077, 23.15], [7.205, 2.6, 24.534], [5.581, 3.762, 15.068], [3.613, 4.778, 19.244], [8.955, 6.56, 24.918], [3.665, 6.323, 20.807], [0.28, 1.118, 20.831], [1.979, 0.158, 21.453], [6.754, 0.446, 19.5], [10.238, 7.942, 19.608], [1.959, 3.752, 24.959], [7.209, 1.347, 22.947], [8.76, 7.812, 18.151], [3.714, 6.602, 22.953], [0.198, 1.35, 22.952], [5.859, 9.997, 17.506], [5.458, 5.191, 23.435], [0.203, 9.322, 23.153], [7.208, 6.6, 22.956], [0.74, 0.018, 19.144], [3.704, 9.322, 23.146], [8.953, 3.751, 24.967], [9.095, 3.979, 18.85], [2.052, 4.318, 17.955], [3.707, 7.853, 24.54], [3.654, 1.311, 20.901], [0.205, 7.855, 24.547], [8.955, 5.192, 23.443], [3.575, 0.097, 19.295], [5.457, 1.308, 24.899], [7.206, 7.852, 24.543], [3.704, 1.347, 22.947], [8.937, 0.323, 21.277], [7.208, 9.319, 23.149], [5.457, 6.558, 24.913], [7.088, 6.42, 20.55], [0.204, 2.604, 24.537], [5.018, 7.636, 15.595], [5.456, 10.436, 23.43], [0.208, 6.603, 22.961], [8.953, 9.003, 24.971], [1.954, 10.439, 23.436], [5.453, 3.75, 24.96], [1.45, 8.713, 18.517], [8.945, 5.714, 21.297], [0.438, 4.807, 19.27], [1.959, 5.346, 21.407], [1.954, 1.312, 24.904], [8.954, 10.439, 23.437], [7.585, 1.81, 20.776], [1.958, 5.192, 23.437], [5.841, 3.27, 17.778], [8.952, 1.309, 24.91], [2.133, 10.356, 17.045], [5.44, 5.303, 21.312], [3.326, 6.929, 12.228], [9.206, 3.823, 16.876], [2.763, 1.762, 14.169], [1.974, 2.212, 19.984], [7.323, 0.596, 17.648], [5.079, 9.715, 11.8], [2.896, 3.98, 16.059], [5.214, 10.481, 21.31], [3.648, 8.45, 17.919], [5.214, 2.618, 20.483], [7.863, 7.434, 16.291], [3.912, 0.478, 13.266], [2.228, 3.547, 14.442], [3.49, 2.302, 17.857], [8.495, 5.947, 18.795], [3.88, 8.774, 16.089], [0.371, 3.389, 14.735], [8.193, 1.99, 18.47], [2.137, 1.266, 18.136], [8.586, 9.929, 17.512], [1.441, 5.892, 17.018], [7.192, 8.873, 14.039], [8.024, 7.486, 14.499], [5.999, 5.744, 18.894], [7.051, 1.494, 15.996], [7.13, 6.167, 13.375], [5.483, 4.055, 19.222], [6.652, 2.583, 14.587], [8.33, 3.361, 14.397], [7.311, 3.87, 20.025], [5.042, 7.753, 20.583]]}, "structure_after_r2SCAN": {"cell_angstrom": [10.5, 10.5, 30.0], "elements": "O Si O Si O O Si Si O Si O Si O O O O Si O O O O Si Si O O O Si O O O O O Si O O O O Si O O O O Si O O Si Si Si O O O Si O O Si O O O O O O Si Si O O O O O Si Si Si Si O O O O O Hf O Hf O Hf O O O O Hf O O O Hf O O O Hf Hf O O O O O Hf O O O Hf O O O O O Hf Hf Hf Hf Hf Hf O O Hf O O O O Hf Hf O Hf O O Hf O Hf O O O O Hf Hf Hf O O O O O O O O Mo O O O O O O Ta Ta O O Mo O O Mo O O O Mo O O O Mo Mo O O O", "tags": "1100011110000011101010000110011010101000100101000000110010011111111111001212111211112212122112111112212212221221121221222122121222221111221212111111111111111111111111111111111", "positions_angstrom": [[3.357, 1.399, 11.607], [7.132, 2.476, 10.977], [5.775, 4.204, 5.29], [0.482, 7.724, 5.933], [7.397, 4.171, 7.3], [2.715, 3.396, 9.666], [5.615, -0.021, 10.483], [9.275, 3.953, 15.28], [6.764, 3.662, 12.071], [7.151, 4.893, 5.853], [1.87, 5.605, 8.169], [2.647, 4.184, 8.179], [4.549, 8.046, 6.191], [10.038, 4.964, 7.165], [7.122, 2.818, 9.401], [6.473, 5.636, 10.611], [6.033, 6.877, 9.676], [0.224, 9.252, 5.389], [7.444, 7.7, 9.513], [6.677, 8.81, 7.304], [5.965, 1.407, 11.13], [1.114, 0.074, 5.842], [10.056, 5.0, 5.534], [2.691, 8.866, 8.094], [0.391, 0.531, 7.21], [1.042, 5.409, 11.588], [2.28, 5.641, 12.61], [0.072, 7.45, 7.509], [1.223, 1.496, 5.06], [10.112, 6.205, 9.615], [0.936, 2.085, 11.324], [8.544, 4.627, 5.029], [2.965, 9.879, 9.313], [0.797, 4.043, 5.053], [2.993, 4.181, 12.864], [3.434, 2.932, 5.344], [6.996, 10.159, 9.712], [5.918, 7.465, 6.822], [4.088, 4.281, 7.444], [10.306, 6.548, 5.051], [3.078, 9.231, 12.964], [8.363, 1.619, 7.395], [0.286, 5.98, 8.189], [10.01, 3.744, 10.083], [2.669, 10.062, 5.895], [7.263, 5.231, 11.953], [9.507, 0.617, 8.017], [7.537, 9.067, 8.65], [5.611, 6.534, 8.114], [2.092, 7.518, 5.881], [8.942, 9.605, 8.122], [4.738, 3.371, 6.247], [8.62, 2.024, 11.492], [9.882, 1.146, 9.469], [7.131, 2.637, 7.784], [1.788, 3.089, 7.307], [8.876, 5.339, 11.8], [5.706, 2.26, 7.018], [6.842, 6.506, 5.885], [4.054, 10.245, 15.154], [4.522, 10.373, 9.305], [9.981, 2.221, 10.624], [3.758, 8.329, 11.591], [9.532, 7.899, 14.206], [4.857, 7.641, 10.461], [2.64, 8.956, 10.583], [1.565, 5.664, 14.097], [2.166, 0.791, 9.36], [2.347, 1.984, 10.464], [10.149, 5.173, 10.833], [1.808, 2.898, 5.669], [3.081, 8.616, 6.529], [-0.178, 7.97, 17.049], [1.535, 8.81, 24.856], [0.558, 2.354, 17.493], [5.035, 8.808, 24.852], [2.106, 8.059, 15.345], [-0.092, 6.138, 20.593], [6.904, 8.027, 19.388], [3.286, 2.41, 24.418], [9.357, 5.532, 15.011], [4.9, 9.212, 19.41], [9.095, 2.535, 20.443], [5.53, 1.377, 13.557], [3.288, 3.88, 23.028], [6.787, 3.879, 23.036], [0.463, 6.788, 15.439], [1.544, 6.367, 24.801], [1.795, 7.246, 19.845], [-0.215, 3.883, 23.04], [6.784, 2.406, 24.423], [5.416, 3.726, 15.057], [3.234, 4.603, 19.175], [8.534, 6.366, 24.808], [3.266, 6.135, 20.719], [-0.132, 0.953, 20.732], [1.563, -0.035, 21.338], [6.352, 0.285, 19.404], [9.894, 7.815, 19.539], [1.539, 3.559, 24.848], [6.789, 1.154, 22.837], [8.43, 7.664, 18.078], [3.293, 6.408, 22.842], [-0.223, 1.157, 22.842], [5.52, 9.819, 17.407], [5.038, 4.997, 23.324], [-0.217, 9.128, 23.043], [6.788, 6.406, 22.846], [0.344, -0.124, 19.021], [3.284, 9.128, 23.036], [8.533, 3.557, 24.856], [8.704, 3.821, 18.787], [1.694, 4.111, 17.902], [3.286, 7.659, 24.429], [3.247, 1.117, 20.785], [-0.215, 7.662, 24.436], [8.535, 4.998, 23.332], [3.137, -0.129, 19.211], [5.036, 1.114, 24.788], [6.785, 7.658, 24.432], [3.284, 1.153, 22.837], [8.524, 0.146, 21.161], [6.787, 9.126, 23.038], [5.036, 6.364, 24.802], [6.68, 6.24, 20.422], [-0.216, 2.41, 24.426], [4.796, 7.567, 15.496], [5.036, 10.242, 23.319], [-0.213, 6.409, 22.851], [8.533, 8.81, 24.86], [1.534, 10.246, 23.325], [5.032, 3.556, 24.849], [1.135, 8.572, 18.457], [8.547, 5.524, 21.188], [0.056, 4.627, 19.171], [1.545, 5.175, 21.302], [1.533, 1.118, 24.793], [8.533, 10.246, 23.326], [7.172, 1.648, 20.692], [1.538, 4.999, 23.326], [5.461, 3.006, 17.732], [8.531, 1.115, 24.799], [1.786, 10.184, 16.958], [5.037, 5.104, 21.193], [3.235, 6.855, 12.209], [8.87, 3.703, 16.806], [2.541, 1.663, 14.097], [1.556, 2.056, 19.925], [6.981, 0.415, 17.589], [5.01, 9.664, 11.79], [2.681, 3.813, 16.039], [4.787, 10.265, 21.198], [3.364, 8.279, 17.832], [4.856, 2.41, 20.427], [7.602, 7.281, 16.206], [3.76, 0.42, 13.256], [2.03, 3.462, 14.403], [3.091, 2.156, 17.892], [8.146, 5.801, 18.723], [3.638, 8.67, 16.015], [0.174, 3.289, 14.738], [7.866, 1.804, 18.404], [1.721, 1.09, 18.049], [8.261, 9.758, 17.452], [1.151, 5.696, 16.935], [7.01, 8.808, 13.992], [7.838, 7.414, 14.431], [5.65, 5.507, 18.758], [6.77, 1.372, 15.96], [6.991, 6.101, 13.299], [5.083, 3.848, 19.141], [6.449, 2.509, 14.581], [8.142, 3.197, 14.327], [6.919, 3.685, 19.939], [4.691, 7.532, 20.453]]}, "run_times": ["melt and quench of 2 cells with the learned potential PET-MAD, 64 runs (175 atoms): 2,414 to 6,155 s each on 4 vCPUs (AMD EPYC, Intel Xeon).", "r²SCAN relaxation, 128 runs (175 atoms): 132 to 1,248 s each on 16 vCPUs (AMD EPYC, Intel Xeon).", "HSE06 single point, 4 runs (175 atoms): 655 to 1,782 s each on 16 vCPUs (AMD EPYC, Intel Xeon)."]}